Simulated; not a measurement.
{"formula": "Fe2Pd3Au3", "space_group": "Pmmm", "property": "Bader charges", "method": {"name": "r²SCAN, with Bader's analysis of the density", "program": "our DFT code", "known_error": "In our tests on over 100 crystals, our DFT code's and VASP's mean charges of an element differed by 0.01 e in the median, and by about 0.3 e at most, in perchlorates, where our DFT code's match a calculation with all the electrons."}, "notes": ["Sites are numbered by element in the order of the structure's list, and are given only where an element's atoms differ by 0.05 e or more.", "A Bader charge is not an oxidation state: in a salt it's usually smaller, and in an alloy it also counts how the atoms share the space.", "Our own script averages the atoms' charges, and gives any maximum of the density on a bond between two like atoms of a non-metal or metalloid to those atoms.", "Electrons between the atoms, as in an electride, count as an atom's unless the density has a maximum there.", "The values leave out spin–orbit coupling.", "The remaining notes are on the crystal's structure and ground state.", "r²SCAN puts the magnetic metals Cr, Fe and Co too low in energy beside many of their compounds, so one that has been made can seem unstable, most of all where that element is among its competing phases.", "r²SCAN can give a metal moments that are too large, or that the real one lacks, and can choose the wrong order."], "structure": {"cell": {"a": 3.992, "b": 3.993, "c": 7.72}, "sites": [["Fe", "2q", 0, 0, 0.2405], ["Pd", "1b", 0.5, 0, 0], ["Pd", "1e", 0, 0.5, 0], ["Pd", "1g", 0, 0.5, 0.5], ["Au", "1d", 0.5, 0, 0.5], ["Au", "2t", 0.5, 0.5, 0.2463]], "relaxed_in": "r²SCAN", "starting_structure": "a calculated one from the Materials Project"}, "values": {"mean_charges_e": {"Fe": 0.87, "Pd": -0.2, "Au": -0.38}, "charges_of_unlike_sites_e": {"Pd1": -0.21, "Pd2": -0.24, "Pd3": -0.15, "Au1": -0.34, "Au2": -0.4}, "mean_basin_volumes_Å3": {"Fe": 11.0, "Pd": 15.7, "Au": 18.0}}, "ground_state": {"method": "r²SCAN", "program": "our DFT code", "energy_above_hull_meV_per_atom": 34, "magnetic_order": "antiferromagnetic"}, "run_times": {"this_property": ["Our DFT code, r²SCAN single point with Bader charges (16 atoms, 360 k-points, spin-polarised): 41 s on 16 vCPUs (AMD EPYC)."]}}